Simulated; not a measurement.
{"formula": "Rb3La3NpO8", "space_group": "R-3m", "property": "relaxed structure and formation energy", "method": {"name": "r²SCAN+U (U = 1 eV on Np)", "program": "dft", "known_error": "On 18 oxides and halides of Np and Pu in our tests, each left out of the fit of its elements' energies, it missed measured formation enthalpies by 0.04 eV per atom on average, but, partly against estimated enthalpies, it put some halides 0.05 to 0.27 too low."}, "notes": ["A learned potential took the relaxation's first steps, and DFT finished it. No distortion of lower symmetry was looked for, except any that an order of spins or orbitals brings, so the crystal may be unstable against one.", "The values with spin–orbit coupling rest on a further run, with no atom moved and the spins started along c. All the others leave it out.", "The hull is built from a list of measured and predicted phases of these elements, in the same method. Most of those were relaxed by a learned potential and then loosely by DFT, which in a few left the potential's cell as it was.", "The energies of the metals with a U, and of O₂, F₂ and Cl₂, each have a shift that is fitted to measured formation enthalpies.", "A label such as O1 counts that element's sites, in the structure's order.", "The formation energy is relative to bcc Rb, double hcp La, Np's fitted energy and O₂'s fitted energy.", "Our list of phases has no other structure of this formula, so none was compared.", "The moments on neptunium are the spins alone, without the orbital moment, which opposes the spin and is usually as large or larger. The real moments on neptunium, and their order, may be quite different, or they may vanish.", "Neptunium has no stable isotope, so this crystal is radioactive.", "The formation energy isn't corrected for spin–orbit coupling.", "In our tests on NpO₂ and PuO₂, the gap in r²SCAN+U was 0.9 to 1.4 eV too narrow (against the measured gaps in McCleskey et al., J. Appl. Phys. 113, 013515, 2013).", "With spin–orbit coupling a gap in r²SCAN+U is usually too narrow, so it needn't be nearer the real one than the gap without.", "r²SCAN+U can choose the wrong magnetic order, or give one to a crystal that really has none."], "caution": "Some of these results are doubtful; see the notes after them.", "values": {"formation_energy_eV_per_atom": -3.036, "energy_above_hull_meV_per_atom": 17, "band_gap_eV": 2.12, "gap_is_direct": false, "least_direct_gap_eV": 2.25, "density_g_per_cm3": 5.55, "volume_Å3_per_atom": 20.71, "magnetic_order": "ferromagnetic", "kind_of_order_is_decided_in_this_method": false, "net_moment_μB_per_formula_unit": 3.0, "band_gap_with_spin_orbit_eV": 2.0, "dimensions_of_bonding": 3, "is_polar": false, "nearest_neighbours_Å": {"Np–O": 2.27, "La–O": 2.43, "Rb–O": 3.0}, "neighbours": {"Rb": "6 O (4 at 3.00 and 2 at 3.01 Å)", "La": "6 O (2 at 2.43 and 4 at 2.47 Å) [LaO₆ octahedron, angles 74 to 106°]", "Np": "6 O at 2.27 Å [NpO₆ octahedron, angles 82 to 98°]", "O1": "3 La at 2.43 Å and 3 Rb at 3.01 Å", "O2": "1 Np at 2.27 Å, 2 La at 2.47 Å and 2 Rb at 3.00 Å"}, "shortest_distances_of_other_pairs_Å": {"Rb–Rb": 3.69, "La–La": 3.69, "La–Np": 3.69, "Rb–La": 3.92, "Rb–Np": 3.92}, "lowest_mixture_of_other_formulas": [{"formula": "RbLaO2", "space_group": "R-3m", "share_of_atoms": 0.8, "formation_energy_eV_per_atom": -2.901, "structure_is_from": "the Materials Project"}, {"formula": "NpO2", "space_group": "Fm-3m", "share_of_atoms": 0.2, "formation_energy_eV_per_atom": -3.662, "structure_is_from": "the Materials Project"}], "energy_above_that_mixture_meV_per_atom": 17}, "structure": {"cell": {"a": 7.38, "c": 19.756}, "sites": [["Rb", "9d", 0.5, 0, 0.5], ["La", "9e", 0.5, 0, 0], ["Np", "3a", 0, 0, 0], ["O", "6c", 0, 0, 0.2742], ["O", "18h", 0.155, 0.845, 0.0563]], "relaxed_in": "r²SCAN+U (U = 1 eV on Np)", "before_relaxation": {"source": "a calculated one from the Alexandria database", "space_group": "R-3m", "cell": {"a": 7.394, "c": 19.936}, "sites": [["Rb", "9d", 0.5, 0, 0.5], ["La", "9e", 0.5, 0, 0], ["Np", "3a", 0, 0, 0], ["O", "6c", 0, 0, 0.2749], ["O", "18h", 0.1542, 0.8458, 0.0556]]}}, "notes_on_the_results": {"notes": ["Another state ties with parallel spins, which are shown by convention.", "Through its 6 O, La shares edges with 4 La and 2 Np. Through its 6 O, Np shares edges with 6 La. That count leaves out Rb.", "The magnetic order is undecided, since the lowest states are too close to rank with confidence. The spins lie 7.4 Å or more apart and hardly couple, so they would be paramagnetic at all but the lowest temperatures.", "The gap depends on the order: in r²SCAN+U and on the same k-points, another state, with opposed spins and no net moment, has a gap that is 0.13 eV wider.", "Occupations of the f shells' natural orbitals, out of 1 for each spin, with U = 1 eV on Np: Np, majority 1.00 × 2, 0.99, 0.16, 0.12 × 2, 0.00 and minority 0.13, 0.09 × 2, 0.04, 0.03 × 2, 0.00. These 5f orbitals are found without spin–orbit coupling, which would mix them, so the real states are combinations of them.", "The electrons with a U may settle in several states, and this is the lowest that a search found in this cell.", "The band gap is indirect, from Γ to the zone-boundary point k = (0.5, 0, 0.5). Both edges of the gap belong to the majority spin. The least direct gap within one spin lies at the zone-boundary point k = (0.5, 0, 0.5). Here k is in the reciprocal axes of the conventional cell."]}, "run_times": {"relaxation_and_ground_state": ["The learned potential PET-OMat, first guess at the structure, which DFT may not use (15 atoms): 11 s on 4 vCPUs (AMD EPYC).", "r²SCAN+U single point, 11 runs: from 7 s (15 atoms, 3×3×3 k-mesh, light settings) to 1.8 min (15 atoms, 128 k-points, spin-polarised) on 4 vCPUs, summing to 5.7 min.", "r²SCAN+U single point, 3 runs (30 atoms, spin-polarised): from 21 s (32 k-points, light settings) to 66 s (64 k-points) on 16 vCPUs (Intel Xeon), summing to 2.0 min.", "r²SCAN+U search for the lowest filling of the orbitals, 2 runs (15 atoms, 2×2×2 k-mesh, spin-polarised, light settings): 21 to 31 s each on 4 vCPUs (Intel Xeon).", "r²SCAN+U relaxation (15 atoms, 50 k-points, spin-polarised, 6 steps): 70 s on 16 vCPUs (Intel Xeon).", "r²SCAN+U single point with band energies, 2 runs (15 atoms, 128 k-points, spin-polarised): 24 s (bands at 8 k-points) and 29 s (bands at 32 k-points) on 16 vCPUs (Intel Xeon).", "r²SCAN+U single point with band energies (15 atoms, 25 k-points, bands at 10 k-points, spin-polarised): 38 s on 4 vCPUs (Intel Xeon).", "r²SCAN+U+SOC single point with band energies, 2 runs (15 atoms, 25 k-points): 78 s (bands at 10 k-points) and 4.9 min (with a search for the band edges over many further k-points) on 16 vCPUs (Intel Xeon).", "Together these used 3.2 vCPU-hours."]}}